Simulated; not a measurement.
{"formula": "V3S4", "space_group": "P6_3/m", "property": "electric field gradients and quadrupole couplings", "method": {"name": "r²SCAN", "program": "dft", "known_error": "In our tests on 74 crystals, none a known magnet or with a U, 83 quadrupole couplings lay typically 10% from the measured ones, but small ones can be far off, and in four salts with nearly degenerate d orbitals Fe's Mössbauer splittings were mostly 1.6 to 3 times too large."}, "notes": ["The gradients are for atoms at rest. Vzz is the tensor's principal value of largest size. A coupling is the size of eQVzz/h, for the isotope's tabulated quadrupole moment Q (Stone, IAEA, INDC(NDS)-0833, 2021). A site's number counts its element's sites in the structure's order.", "The remaining notes are on the crystal's structure and ground state.", "A real form can lie above another if it is made at high pressure or temperature. DFT can also misrank two forms, as r²SCAN puts rutile above anatase, and hcp Co above bcc.", "r²SCAN can give a metal moments that are too large, or that the real one lacks, and can choose the wrong order.", "r²SCAN's large moments on V made several metals' volumes over 5% too large in our tests."], "caution": "Some of these results are doubtful; see the notes after them.", "structure": {"cell": {"a": 9.297, "c": 3.442}, "sites": [["V", "6h", 0.4857, 0.1306, 0.25], ["S", "2c", "1/3", "2/3", 0.25], ["S", "6h", 0.3551, 0.3091, 0.25]], "relaxed_in": "r²SCAN", "starting_structure": "a measured one from the Crystallography Open Database"}, "values": {"sites": {"V": {"Vzz_1e21_V_per_m2": -3.37, "asymmetry": 0.53, "isotope": "51V", "quadrupole_coupling_size_MHz": 4.23, "highest_NQR_line_MHz": 0.88}, "S1": {"Vzz_1e21_V_per_m2": 2.87, "asymmetry": 0.46, "isotope": "33S", "quadrupole_coupling_size_MHz": 4.82, "highest_NQR_line_MHz": 2.49}, "S2": {"Vzz_1e21_V_per_m2": -2.33, "asymmetry": 0.83, "isotope": "33S", "quadrupole_coupling_size_MHz": 3.92, "highest_NQR_line_MHz": 2.17}}}, "ground_state": {"method": "r²SCAN", "program": "dft", "energy_above_hull_meV_per_atom": 47, "magnetic_order": "antiferromagnetic"}, "notes_on_the_results": {"notes": ["By Löwdin's projections, V's d orbitals hold 3.80 electrons, and dxy + dx²−y² − (dxz + dyz)/2 − dz² is −0.26, with z along the axis of Vzz. These counts move charge from anions to cations, so they compare only between sites with like neighbours, and to about 0.03 electron. A positive imbalance makes Vzz more positive, but uneven p orbitals, which aren't counted, often outweigh it.", "At S1 and S2, a coarser mesh of k-points may change the gradient by up to a quarter, or by 0.04 × 10²¹ V/m² where it is small.", "The gradients are those of the magnetic state, whose order, uneven filling of the orbitals or slight distortion can give a site a gradient or an asymmetry that the structure's symmetry forbids. Where it makes a site's atoms differ, the largest is given. Vzz runs from −3.37 to −2.61 at V and from −2.33 to +2.09 at S2. An NQR line leaves out the hyperfine field of that order, which would split it.", "Where the asymmetry is near 1, Vzz's sign and axis say little.", "The remaining notes are on the crystal's structure and ground state.", "Its volume ends 8% larger than in the measured structure from which it began, which is beyond the usual error.", "The crystal lies 47 meV per atom above another structure of this formula, a measured one (COD 1537894) in space group C2/m.", "A non-collinear magnetic order, of which none was calculated, is likely to be lower.", "In its magnetic order, a distortion strains the crystal by up to 0.8% and shifts atoms by up to 0.04 Å, which is averaged out in the structure that is given.", "The ground state's bands, in r²SCAN, touch or overlap only slightly, and that functional can close a real gap."]}, "run_times": {"this_property": ["r²SCAN single point with electric field gradients, 2 runs (28 atoms, spin-polarised): 62 s (120 k-points) and 2.7 min (240 k-points) on 16 vCPUs (Intel Xeon).", "r²SCAN single point (28 atoms, 324 k-points, spin-polarised): 3.9 min on 16 vCPUs (Intel Xeon).", "Together these used 2.0 vCPU-hours."]}}